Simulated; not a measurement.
{"formula": "CuPO3", "space_group": "R-3", "property": "refractive index and optical absorption", "method": {"name": "r²SCAN by independent particles, moved to HSE06's gap, without excitons, local fields, phonons or spin–orbit coupling", "program": "dft", "known_error": "In our tests on 54 crystals with direct gaps over 1.2 eV, it missed the refractive index measured below the gap by 3% on average, while Abbe numbers were about a quarter too high, and absorption near the edge was often only half the measured."}, "notes": ["The onsets share the error of HSE06's gap. In our tests on 80 compounds of Cu or Ag, HSE06 missed the measured gap by 0.35 eV on average, and was usually too narrow.", "The remaining notes are on the crystal's structure and ground state.", "r²SCAN binds monovalent Cu in oxides too weakly against divalent Cu and the metal, by about 0.1 eV for each Cu atom in our test against measurement. So it makes Cu₂O unstable against CuO and Cu, though the real one is stable.", "r²SCAN puts Cu's and Ag's filled d levels too high, so such a compound's gap is typically 0.8 to 1.5 eV too narrow, and can close."], "structure": {"cell": {"a": 16.677, "c": 5.736}, "sites": [["Cu", "18f", 0.0237, 0.4109, 0.0196], ["P", "18f", 0.0514, 0.8511, 0.9883], ["O", "18f", 0.0404, 0.8002, 0.7665], ["O", "18f", 0.0422, 0.1541, 0.9279], ["O", "18f", 0.0718, 0.5746, 0.8629]], "relaxed_in": "r²SCAN", "starting_structure": "a calculated one from the Alexandria database"}, "values": {"refractive_index_at_long_wavelengths": 1.65, "electronic_permittivity": 2.72, "refractive_index_at_589_nm": 1.68, "refractive_index_at_589_nm_by_polarisation": {"across c": 1.67, "along c": 1.71}, "birefringence_at_long_wavelengths": 0.041, "birefringence_at_589_nm": 0.043, "abbe_number": 27, "onset_of_direct_absorption_at_1_per_μm_eV": 3.91, "onset_above_band_gap_eV": 0.32, "onset_of_direct_absorption_at_10_per_μm_eV": 4.39, "direct_absorption_at_589_nm_per_μm": 0, "efficiency_of_an_ideal_solar_cell_0.5_μm_thick_by_direct_absorption_percent": 0.2}, "ground_state": {"method": "r²SCAN", "program": "dft", "energy_above_hull_meV_per_atom": 73, "magnetic_order": "none"}, "notes_on_the_results": {"notes": ["Every transition is moved up by 1.39 eV, which makes the least direct gap 3.73 eV, as in HSE06. The band gap in HSE06 is 3.59 eV, and without phonons nothing is absorbed between the two.", "The transition across r²SCAN's least direct gap, at Γ, is forbidden or nearly so: its Kane energy 2|p|²/m is under 0.01 eV. The first transition at that point whose mean Kane energy is 1 eV or more lies 2.09 eV higher.", "Some polarisation reaches 1 per μm at 3.86 eV, and at 4.40 eV all of them do, a spread of 0.54 eV. By axis, it is first reached at 3.86 eV across c and 4.40 eV along c.", "Up to 11 eV, the mean ε₂, smoothed by 0.1 eV, has peaks of 0.96 at 4.5 eV, 1.4 at 5.7 eV, 1.6 at 8.6 eV and 1.6 at 9.5 eV."]}, "run_times": {"this_property": ["HSE06 single point with band energies (30 atoms, 28 k-points, bands at 2 k-points): 42 s on 16 vCPUs (AMD EPYC).", "r²SCAN single point with independent-particle optics (30 atoms, 54 k-points, 222 bands, k·p interpolation between the k-points): 24 s on 16 vCPUs (AMD EPYC).", "r²SCAN single point with independent-particle optics (30 atoms, 54 k-points, 1 k-point for the optics, 44 empty bands): 18 s on 16 vCPUs (AMD EPYC).", "Together these used 22 vCPU-minutes."]}}